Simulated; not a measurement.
{"formula": "Sr2Au4In3Al", "space_group": "P-4m2", "property": "orbital make-up of the electronic states", "method": {"name": "r²SCAN, with Löwdin's projections of the states", "program": "our DFT code", "known_error": "In our tests on 61 crystals, our DFT code and VASP agreed within 0.05 eV on a centre and 1 point on a share nine times in ten, but another choice of orbitals often changes a share by 10 to 60% of itself, and typically moves a centre by 0.1 eV, or by 0.3 for an early metal's d and 0.7 for a metal's p."}, "notes": ["Our DFT code projects the states on free atoms' orbitals, made orthogonal by Löwdin's method, and our own script averages over energy, so counts and shares are approximate.", "A shell's centre is the mean energy of the middle 80% of its filled states, over all its element's atoms, and its marks are the means around their 10% and 90% points. Its count includes its share of the bonds, so a formally empty shell has one too.", "Energies are from the Fermi level, and states are counted down to −12 eV, or −17 for In 5s, In 5p and Al 3p. A shell may have gaps between its marks, so its centre is a mean and needn't be a level. Weight in a distant band can pull a mark far out, and the centre too.", "Densities of states are of both spins, and are converged to about 5%, except beside narrow peaks and in dips. Those at the Fermi level are averaged over about 0.1 eV, so beside a steep edge they take in its tail.", "The rest of the states lies in shells that aren't named, such as most elements' outer s, or in no orbital, as between the atoms. Most metals' empty p shells aren't projected on, so their neighbours' counts and shares take in part of that weight.", "The empty d shell of Sr is projected on for the shares, and not for the counts.", "The d shell of Sr is wide enough to take in part of the neighbours' states, so its weight at the Fermi level can be too high.", "These states are calculated without spin–orbit coupling, which would split Au 5d and In 5p."], "values": {"filled_shells": {"Au 5d": {"electrons_per_atom": 9.6, "centre_eV": -4.91, "lower_mark_eV": -5.8, "upper_mark_eV": -3.8}, "In 5s": {"electrons_per_atom": 1.4, "centre_eV": -5.66, "lower_mark_eV": -8.3, "upper_mark_eV": -1.3}, "In 5p": {"electrons_per_atom": 2.5, "centre_eV": -2.79, "lower_mark_eV": -6.2, "upper_mark_eV": -0.3}, "Al 3p": {"electrons_per_atom": 2.4, "centre_eV": -2.85, "lower_mark_eV": -6.8, "upper_mark_eV": -0.3}}, "states_at_the_fermi_level_per_eV_per_atom": 0.42, "mean_states_per_eV_per_atom_in_ranges_from_the_fermi_level": {"−1.5 to 0 eV": 0.42, "−0.3 to 0 eV": 0.48, "0 to 0.3 eV": 0.4, "0 to 1.5 eV": 0.36}, "shares_at_the_fermi_level_percent": {"In 5p": 41, "Sr 4d": 24, "Al 3p": 11, "Au 5d": 8, "In 5s": 4, "the rest": 12}, "states_at_the_fermi_level_per_eV_per_atom_of_its_element": {"Sr 4d": 0.51, "Au 5d": 0.082, "In 5s": 0.054, "In 5p": 0.58, "Al 3p": 0.49}}, "structure": {"cell": {"a": 4.671, "c": 11.077}, "sites": [["Sr", "2g", 0, 0.5, 0.2484], ["Au", "1a", 0, 0, 0], ["Au", "1b", 0.5, 0.5, 0], ["Au", "2g", 0, 0.5, 0.6229], ["In", "1c", 0.5, 0.5, 0.5], ["In", "2g", 0, 0.5, 0.8691], ["Al", "1d", 0, 0, 0.5]], "relaxed_in": "r²SCAN", "starting_structure": "a calculated one from the Alexandria database"}, "ground_state": {"method": "r²SCAN", "program": "our DFT code", "energy_above_hull_meV_per_atom": 53, "magnetic_order": "none"}, "notes_on_the_results": {"notes": ["Within 1.5 eV of the Fermi level the density of states, per eV and atom and averaged over about 0.1 eV, is highest (0.51) at −0.35 eV. Within 1.5 eV of the Fermi level it is lowest (0.31) at +1.35 eV."]}, "run_times": {"this_property": ["Our DFT code, r²SCAN single point with density of states, 2 runs (10 atoms, 256 k-points, 1,176-point k-mesh for the density of states): 38 to 42 s each on 16 vCPUs (AMD EPYC).", "Of these, the runs added for the analysis of the shells (methods run: r²SCAN) used 10 vCPU-minutes.", "Of these, the runs added for the analysis of the Fermi level (methods run: r²SCAN) used 11 vCPU-minutes.", "A calculation may also rest on runs that weren't added for it."]}}